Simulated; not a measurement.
{"formula": "Sr2PdAs2", "space_group": "C2/m", "property": "plasma frequency and Fermi velocity", "method": {"name": "r²SCAN+rVV10", "program": "The DFT code and BoltzTraP2 26.3.1", "known_error": "In our tests on 28 metals, its plasma frequencies missed the measured ones by 13% in the median and were mostly too high, most of all in the magnets Fe and FeSn, at 1.7 and 2.6 times the measured."}, "notes": ["BoltzTraP2 interpolated the bands from 551 irreducible k-points. The sums over the Fermi surface are at 300 K, without spin–orbit coupling. The plasma frequency is Drude's, unscreened. All electrons are taken to have one mean free path λ, which isn't calculated. Correlations that make electrons heavier are left out."], "values": {"plasma_frequency_eV": 2.42, "rms_fermi_velocity_1e5_m_per_s": 3.6, "resistivity_times_mean_free_path_1e-16_ohm_m2": 34.6, "lowest_plasma_frequency_eV": 0.94, "highest_plasma_frequency_eV": 3.67, "resistivity_times_mean_free_path_along_best_axis_1e-16_ohm_m2": 17.7, "resistivity_times_mean_free_path_along_worst_axis_1e-16_ohm_m2": 164}, "structure": {"cell": {"a": 11.542, "b": 4.215, "c": 11.222, "beta": 111.1}, "sites": [["Sr", "4i", 0.0846, 0, 0.4013], ["Sr", "4i", 0.3037, 0, 0.8575], ["Pd", "4i", 0.4247, 0, 0.1825], ["As", "4i", 0.0419, 0, 0.9125], ["As", "4i", 0.3409, 0, 0.3582]], "relaxed_in": "r²SCAN+rVV10", "starting_structure": "a calculated one from the Alexandria database"}, "ground_state": {"method": "r²SCAN+rVV10", "program": "dft", "energy_above_hull_meV_per_atom": 45, "magnetic_order": "none"}, "notes_on_the_results": {"notes": ["The plasma frequency is 3.67 eV along b, 1.79 at 4° from a and 0.94 at 4° from the normal to the ab plane, with a root mean square of 2.42. On their own k-mesh, these sums have 0.44 states per eV and atom at the Fermi level.", "The resistivity times λ is 17.7 × 10⁻¹⁶ Ω m² along b, 41.7 at 4° from a and 164 at 4° from the normal to the ab plane, with a harmonic mean of 34.6."]}, "run_times": {"this_property": ["r²SCAN+rVV10 single point with band energies, 5 runs (10 atoms, 180 k-points): from 11 s (bands at 82 k-points) to 29 s (bands at 320 k-points) on 16 vCPUs (AMD EPYC), summing to 1.9 min.", "BoltzTraP2, band interpolation and Boltzmann transport, 3 runs (10 atoms, 5 bands): from 3 s (82 irreducible k-points) to 3 s (551 irreducible k-points) on 4 vCPUs (AMD EPYC), summing to 9 s.", "Together these used 30 vCPU-minutes."]}}